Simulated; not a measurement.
{"formula": "CuNiCrO4", "space_group": "Imma", "property": "relaxed structure and formation energy", "method": {"name": "r²SCAN+U (U = 3 eV on Cu, 2.4 eV on Ni and 1 eV on Cr)", "program": "dft", "known_error": "On oxides, oxysalts and halides of mono- and divalent Cu in our tests, each left out of the fit of its elements' energies, it missed measured formation enthalpies by 0.02 eV per atom on average. Its competing phases and elements may have used any of our builds. Put on one zero, their energies agreed within 0.13 meV per atom in nine of ten, but about one magnetic run in fifty ended in another state."}, "notes": ["A learned potential took the relaxation's first steps, and DFT finished it. No distortion of lower symmetry was looked for, except any that an order of spins or orbitals brings, so the crystal may be unstable against one.", "The hull is built from a list of measured and predicted phases of these elements, in the same method. Most of those were relaxed by a learned potential and then loosely by DFT, which in a few left the potential's cell as it was.", "The energies of the metals with a U, and of O₂, F₂ and Cl₂, each have a shift that is fitted to measured formation enthalpies.", "The states at the Fermi level are averaged over about 0.1 eV.", "A label such as O1 counts that element's sites, in the structure's order.", "The formation energy is relative to Cu's fitted energy, Ni's fitted energy, Cr's fitted energy and O₂'s fitted energy.", "Our list of phases has no other structure of this formula, so none was compared.", "r²SCAN+U can choose the wrong magnetic order, or give one to a crystal that really has none."], "caution": "Some of these results are doubtful; see the notes after them.", "values": {"formation_energy_eV_per_atom": -1.434, "energy_above_hull_meV_per_atom": 46, "band_gap_eV": 0.0, "states_at_fermi_level_per_eV_per_atom": 0.3, "unenhanced_sommerfeld_coefficient_mJ_per_K2_per_mol_of_atoms": 0.7, "density_g_per_cm3": 5.66, "volume_Å3_per_atom": 9.99, "magnetic_order": "ferrimagnetic", "kind_of_order_is_decided_in_this_method": true, "net_moment_μB_per_formula_unit": 3.0, "dimensions_of_bonding": 3, "is_polar": false, "nearest_neighbours_Å": {"Cu–O": 1.91, "Cr–O": 1.93, "Ni–O": 1.97}, "neighbours": {"Cu": "4 O (2 at 1.91 and 2 at 2.00 Å) [CuO₄ tetrahedron, angles 105 to 125°]", "Ni": "6 O (4 at 1.97 and 2 at 2.06 Å) [NiO₆ octahedron, angles 82 to 98°]", "Cr": "6 O (2 at 1.93 and 4 at 1.96 Å) [CrO₆ octahedron, angles 82 to 98°]", "O1": "1 Cu at 1.91 Å, 2 Cr at 1.96 Å and 1 Ni at 2.06 Å", "O2": "1 Cr at 1.93 Å, 2 Ni at 1.97 Å and 1 Cu at 2.00 Å"}, "shortest_distances_of_other_pairs_Å": {"Ni–Cr": 2.89, "Cr–Cr": 2.95, "Ni–Ni": 2.98, "Cu–Ni": 3.29, "Cu–Cr": 3.38, "Cu–Cu": 3.49}, "lowest_mixture_of_other_formulas": [{"formula": "CuO", "space_group": "C2/c", "share_of_atoms": 0.286, "formation_energy_eV_per_atom": -0.813, "structure_is_from": "the Materials Project"}, {"formula": "NiCrO4", "space_group": "Cmcm", "share_of_atoms": 0.286, "formation_energy_eV_per_atom": -1.564, "structure_is_from": "the Materials Project"}, {"formula": "Cr2O3", "space_group": "R-3c", "share_of_atoms": 0.238, "formation_energy_eV_per_atom": -2.375, "structure_is_from": "the Materials Project"}, {"formula": "NiO", "space_group": "Fm-3m", "share_of_atoms": 0.191, "formation_energy_eV_per_atom": -1.234, "structure_is_from": "the Materials Project"}], "energy_above_that_mixture_meV_per_atom": 46}, "structure": {"cell": {"a": 5.893, "b": 5.961, "c": 7.961}, "sites": [["Cu", "4e", 0, 0.25, 0.632], ["Ni", "4a", 0, 0, 0], ["Cr", "4c", 0.25, 0.25, 0.25], ["O", "8h", 0, 0.0339, 0.2574], ["O", "8i", 0.2187, 0.25, 0.0084]], "relaxed_in": "r²SCAN+U (U = 3 eV on Cu, 2.4 eV on Ni and 1 eV on Cr)", "before_relaxation": {"source": "a calculated one from the Alexandria database", "space_group": "Imma", "cell": {"a": 5.916, "b": 5.933, "c": 8.305}, "sites": [["Cu", "4e", 0, 0.25, 0.6235], ["Ni", "4a", 0, 0, 0], ["Cr", "4c", 0.25, 0.25, 0.25], ["O", "8h", 0, 0.0251, 0.2475], ["O", "8i", 0.2291, 0.25, 0.0115]]}}, "notes_on_the_results": {"notes": ["Through its 4 O, Cu shares corners with 6 Ni and 6 Cr. Through its 6 O, Ni shares edges with 2 Ni and 4 Cr, and corners with 6 Cu. Through its 6 O, Cr shares edges with 4 Ni and 2 Cr, and corners with 6 Cu.", "Occupations of the d shells' natural orbitals, out of 1 for each spin, with U = 1 eV on Cr and 3 eV on Cu and 2.4 eV on Ni: Cu, majority 1.00 × 2, 0.99 × 3 and minority 0.99 × 2, 0.98, 0.95, 0.44; Ni, majority 1.00 × 2, 0.99, 0.97, 0.84 and minority 1.00 × 2, 0.99, 0.22, 0.20; Cr, majority 0.97, 0.89, 0.84, 0.37, 0.34 and minority 0.27 × 2, 0.11, 0.10 × 2.", "The electrons with a U may settle in several states, and this is the lowest that a search found in this cell.", "It has no gap, as the valence and conduction bands overlap, by at least 0.64 eV.", "The crystal comes out as a metal with its U, which suits insulators: a U favours moments, and an order of charges or orbitals that would open a gap can be missed."]}, "run_times": {"relaxation_and_ground_state": ["The learned potential PET-OMat, first guess at the structure, which DFT may not use (14 atoms): 7 s on 4 vCPUs (AMD EPYC).", "r²SCAN+U single point, 19 runs (14 atoms): from 7 s (48 k-points, spin-polarised, light settings) to 38 s (192 k-points, spin-polarised, light settings) on 4 vCPUs (AMD EPYC), summing to 5.3 min.", "r²SCAN+U single point, 14 runs (spin-polarised): from 8 s (14 atoms, 192 k-points, light settings) to 25 s (14 atoms, 9×9×9 k-mesh) on 16 vCPUs (AMD EPYC), summing to 3.3 min.", "r²SCAN+U search for the lowest filling of the orbitals, 2 runs (14 atoms, 16 k-points, spin-polarised, light settings): 8 to 65 s each on 4 vCPUs (AMD EPYC).", "r²SCAN+U relaxation, 3 runs (14 atoms, spin-polarised): from 23 s (288 k-points, 4 steps) to 28 s (300 k-points, 10 steps) on 16 vCPUs (AMD EPYC), summing to 76 s.", "r²SCAN+U single point with band energies, 6 runs (14 atoms, 9×9×9 k-mesh, spin-polarised): from 13 s (bands at 14 k-points) to 32 s (bands at 384 k-points) on 16 vCPUs (AMD EPYC), summing to 2.4 min.", "Together these used 2.3 vCPU-hours."]}}